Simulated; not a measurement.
{"formula": "Sc2NiZnC", "space_group": "P4/mmm", "property": "magnetic ground state among collinear orders", "method": {"name": "r²SCAN", "program": "dft", "known_error": "On metals of V to Ni other than oxides and halides in our tests, it told rightly whether a magnet has a net moment or is an antiferromagnet in 82 of 96, made strong magnets' net moments 14% too large on average, and gave moments to 13 of 22 that have no magnetic order. Its competing phases and elements may have used any of our builds. Put on one zero, their energies agreed within 0.13 meV per atom in nine of ten, but about one magnetic run in fifty ended in another state."}, "notes": ["The moments are spins alone, and a site's is that within a sphere whose radius is about 0.4 of its atom's shortest bond.", "Plain r²SCAN's moments in the antiferromagnetic metals that we tested were about right where the measured ones are large, but 1 to 2 μB too high where those are about 2 μB or less. Plain r²SCAN also gives moments, small or large, to many metals that have no magnetic order."], "caution": "Some of these results are doubtful; see the notes after them.", "values": {"magnetic_order": "antiferromagnetic", "kind_of_order_is_decided_in_this_method": true, "net_moment_μB_per_formula_unit": 0.0, "site_moments_μB": {"Ni": [0.28, -0.28], "C": [0.08, -0.08]}, "list_of_orders": [{"order": "the ground state's order (spins opposed in all of the Ni–Ni pairs at 4.52 Å)", "energy_meV_per_magnetic_atom": -4.9}, {"order": "no moments", "energy_meV_per_magnetic_atom": 0}]}, "structure": {"cell": {"a": 4.523, "c": 3.688}, "sites": [["Sc", "2e", 0, 0.5, 0.5], ["Ni", "1a", 0, 0, 0], ["Zn", "1c", 0.5, 0.5, 0], ["C", "1b", 0, 0, 0.5]], "relaxed_in": "r²SCAN", "starting_structure": "a calculated one from the Alexandria database"}, "ground_state": {"method": "r²SCAN", "program": "dft", "energy_above_hull_meV_per_atom": 110}, "notes_on_the_results": {"notes": ["By their coarse meshes of k-points, the list's energies can be several meV off.", "Spins are parallel out to 3.69 Å, and opposed in all of the Ni–Ni pairs at 4.52 Å and in all at 5.84 Å. The spins form alternating (110) layers, 3.2 Å apart. Only some starts reach its moments, and DFT often gives such a metal moments that the real one lacks, so this one's may not be real.", "This is the lowest state found from eight collinear starts. The list's distances and energies, per Ni, are from rougher runs with fewer k-points, on the structure relaxed from parallel spins. With the two compared states relaxed and with the full k-points, this state lies 5.1 meV per Ni below the state without moments."]}}